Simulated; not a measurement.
{"formula": "Ca2Pd6ZnB", "space_group": "R-3m", "property": "orbital make-up of the electronic states", "method": {"name": "r²SCAN, with Löwdin's projections of the states", "program": "our DFT code", "known_error": "In our tests on 61 crystals, our DFT code and VASP agreed within 0.05 eV on a centre and 1 point on a share nine times in ten, but another choice of orbitals often changes a share by 10 to 60% of itself, and typically moves a centre by 0.1 eV, or by 0.3 for an early metal's d and 0.7 for a metal's p."}, "notes": ["Our DFT code projects the states on free atoms' orbitals, made orthogonal by Löwdin's method, and our own script averages over energy, so counts and shares are approximate.", "A shell's centre is the mean energy of the middle 80% of its filled states, over all its element's atoms, and its marks are the means around their 10% and 90% points. Its count includes its share of the bonds, so a formally empty shell has one too.", "In our tests against measurement (in arXiv:1505.05245 and arXiv:2007.11150), r²SCAN put the d states of Zn and Cd 1.6 to 3.2 eV too high.", "Energies are from the Fermi level, and states are counted down to −12 eV, or −17 for Zn 3d and B 2p. A shell may have gaps between its marks, so its centre is a mean and needn't be a level. Weight in a distant band can pull a mark far out, and the centre too.", "Densities of states are of both spins, and are converged to about 5%, except beside narrow peaks and in dips. Those at the Fermi level are averaged over about 0.1 eV, so beside a steep edge they take in its tail.", "The empty d shell of Ca is projected on for the shares, and not for the counts.", "The d shell of Ca is wide enough to take in part of the neighbours' states, so its weight at the Fermi level can be too high."], "caution": "Some of these results are doubtful; see the notes after them.", "structure": {"cell": {"a": 5.711, "c": 18.743}, "sites": [["Ca", "6c", 0, 0, 0.2803], ["Pd", "18h", 0.1611, 0.8389, 0.1046], ["Zn", "3a", 0, 0, 0], ["B", "3b", 0, 0, 0.5]], "relaxed_in": "r²SCAN", "starting_structure": "a calculated one from the Alexandria database"}, "values": {"filled_shells": {"Pd 4d": {"electrons_per_atom": 9.4, "centre_eV": -2.92, "lower_mark_eV": -4.8, "upper_mark_eV": -1.5}, "Zn 3d": {"electrons_per_atom": 10.0, "centre_eV": -7.21, "lower_mark_eV": -7.4, "upper_mark_eV": -6.6}, "B 2p": {"electrons_per_atom": 2.4, "centre_eV": -4.71, "lower_mark_eV": -6.3, "upper_mark_eV": -0.8}}, "states_at_the_fermi_level_per_eV_per_atom": 0.27, "mean_states_per_eV_per_atom_in_ranges_from_the_fermi_level": {"−1.5 to 0 eV": 0.49, "−0.3 to 0 eV": 0.24, "0 to 0.3 eV": 0.3, "0 to 1.5 eV": 0.34}, "shares_at_the_fermi_level_percent": {"Pd 4d": 26, "B 2p": 14, "Ca 3d": 13, "the rest": 46}, "states_at_the_fermi_level_per_eV_per_atom_of_its_element": {"Ca 3d": 0.17, "Pd 4d": 0.12, "Zn 3d": 0.006, "B 2p": 0.38}}, "ground_state": {"method": "r²SCAN", "program": "our DFT code", "energy_above_hull_meV_per_atom": 91, "magnetic_order": "none"}, "notes_on_the_results": {"notes": ["Within 1.5 eV of the Fermi level the density of states, per eV and atom and averaged over about 0.1 eV, is highest (1.17) at the lower end of that range. Within 1.5 eV of the Fermi level it is lowest (0.18) at −0.50 eV.", "The rest of the states lies in shells that aren't named, such as most elements' outer s, or in no orbital, as between the atoms. At the Fermi level it is so large that the named shells are a poor description. Most metals' empty p shells aren't projected on, so their neighbours' counts and shares take in part of that weight."]}, "run_times": {"this_property": ["Our DFT code, r²SCAN single point with density of states, 2 runs (10 atoms, 8×8×8 k-mesh, 14×14×14 k-mesh for the density of states): 49 to 51 s each on 16 vCPUs (Intel Xeon).", "Of these, the runs added for the analysis of the shells (methods run: r²SCAN) used 14 vCPU-minutes.", "Of these, the runs added for the analysis of the Fermi level (methods run: r²SCAN) used 13 vCPU-minutes.", "A calculation may also rest on runs that weren't added for it."]}}